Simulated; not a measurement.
{"formula": "Nb2Rh5Al", "space_group": "Pbam", "property": "relaxed structure and formation energy", "method": {"name": "r²SCAN", "program": "dft", "known_error": "On alloys and other crystals with few anions or none in our tests, it missed measured formation enthalpies by 0.05 eV per atom and volumes by 1.5% on average. Its competing phases and elements may have used any of our builds. Put on one zero, their energies agreed within 0.13 meV per atom in nine of ten, but about one magnetic run in fifty ended in another state."}, "notes": ["A learned potential took the relaxation's first steps, and DFT finished it. No distortion of lower symmetry was looked for, except any that an order of spins or orbitals brings, so the crystal may be unstable against one.", "The hull is built from a list of measured and predicted phases of these elements, in the same method. Most of those were relaxed by a learned potential and then loosely by DFT, which in a few left the potential's cell as it was.", "In our tests the cohesive energies of 22 transition metals missed by 0.4 eV per atom on average, and a compound carries its elements' errors in proportion.", "The states at the Fermi level are averaged over about 0.1 eV.", "A label such as Rh1 counts that element's sites, in the structure's order.", "The formation energy is relative to bcc Nb, fcc Rh and fcc Al.", "Our list of phases has no other structure of this formula, so none was compared."], "structure": {"cell": {"a": 5.438, "b": 10.669, "c": 4.017}, "sites": [["Nb", "4g", 0.1814, 0.1408, 0], ["Rh", "2b", 0, 0, 0.5], ["Rh", "4g", 0.1943, 0.3914, 0], ["Rh", "4h", 0.0699, 0.7432, 0.5], ["Al", "2d", 0, 0.5, 0.5]], "relaxed_in": "r²SCAN", "before_relaxation": {"source": "a calculated one from the Alexandria database", "space_group": "Pbam", "cell": {"a": 5.487, "b": 10.762, "c": 4.057}, "sites": [["Nb", "4g", 0.1813, 0.1409, 0], ["Rh", "2b", 0, 0, 0.5], ["Rh", "4g", 0.1934, 0.3915, 0], ["Rh", "4h", 0.0683, 0.7434, 0.5], ["Al", "2d", 0, 0.5, 0.5]]}}, "values": {"formation_energy_eV_per_atom": -0.719, "energy_above_hull_meV_per_atom": 0, "cohesive_energy_eV_per_atom": 6.18, "band_gap_eV": 0.0, "states_at_fermi_level_per_eV_per_atom": 0.18, "unenhanced_sommerfeld_coefficient_mJ_per_K2_per_mol_of_atoms": 0.41, "density_g_per_cm3": 10.36, "volume_Å3_per_atom": 14.57, "magnetic_order": "none", "dimensions_of_bonding": 3, "is_polar": false, "nearest_neighbours_Å": {"Rh–Al": 2.55, "Nb–Rh": 2.66}, "neighbours": {"Nb": "10 Rh at 2.66 to 2.81 Å and 2 Al at 3.05 Å [cuboctahedron]", "Rh1": "4 Nb at 2.70 Å, 2 Al at 2.72 Å and 6 Rh (2 at 2.77 and 4 at 2.85 Å) [cuboctahedron]", "Rh2": "2 Al at 2.55 Å, 4 Nb (2 at 2.67, 1 at 2.75 and 1 at 2.81 Å) and 7 Rh (2 at 2.85, 4 at 2.86 and 1 at 3.14 Å)", "Rh3": "1 Al at 2.62 Å, 4 Nb (2 at 2.66 and 2 at 2.73 Å) and 7 Rh (2 at 2.72, 1 at 2.77 and 4 at 2.86 Å) [cuboctahedron]", "Al": "8 Rh (4 at 2.55, 2 at 2.62 and 2 at 2.72 Å) and 4 Nb at 3.05 Å [cuboctahedron]"}, "shortest_distances_of_other_pairs_Å": {"Nb–Nb": 3.58}, "lowest_mixture_of_other_formulas": [{"formula": "NbRh3", "space_group": "P6_3/mmc", "share_of_atoms": 0.5, "formation_energy_eV_per_atom": -0.582, "structure_is_from": "the Materials Project"}, {"formula": "Rh2NbAl", "space_group": "P4/mmm", "share_of_atoms": 0.5, "formation_energy_eV_per_atom": -0.836, "structure_is_from": "Alexandria"}], "energy_above_that_mixture_meV_per_atom": -10}, "notes_on_the_results": {"notes": ["The relaxed crystal is itself among the listed phases, one from Alexandria.", "No lower state came from starting with parallel spins.", "It has no gap, as the valence and conduction bands overlap, by at least 0.42 eV."]}, "run_times": {"relaxation_and_ground_state": ["The learned potential PET-MAD, first guess at the structure, which DFT may not use (16 atoms): 16 s on 4 vCPUs (Intel Xeon).", "r²SCAN single point, 2 runs (16 atoms): 23 s (140 k-points, light settings) and 35 s (48 k-points, spin-polarised) on 4 vCPUs (Intel Xeon).", "r²SCAN single point, 3 runs (16 atoms): from 12 s to 12 s (both of those: 140 k-points, spin-polarised, light settings) on 16 vCPUs (Intel Xeon), summing to 36 s.", "r²SCAN relaxation (16 atoms, 180 k-points, 6 steps): 19 s on 16 vCPUs (Intel Xeon).", "r²SCAN single point with band energies, 3 runs (16 atoms, 192 k-points): from 11 s (bands at 24 k-points) to 41 s (bands at 563 k-points) on 16 vCPUs (Intel Xeon), summing to 82 s.", "r²SCAN single point with band energies (16 atoms, 192 k-points, bands at 10 k-points): 31 s on 4 vCPUs (Intel Xeon).", "Together these used 44 vCPU-minutes."]}}